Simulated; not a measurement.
{"formula": "Hg3SnS2F6", "space_group": "P-3m1", "property": "refractive index and optical absorption", "method": {"name": "r²SCAN by independent particles, moved to HSE06's gap, without excitons, local fields, phonons or spin–orbit coupling", "program": "dft", "known_error": "In our tests on 54 crystals with direct gaps over 1.2 eV, it missed the refractive index measured below the gap by 3% on average, while Abbe numbers were about a quarter too high, and absorption near the edge was often only half the measured."}, "notes": ["If p, d or f levels of Hg form a band edge, spin–orbit coupling mixes them, which can brighten a weak or forbidden transition, though not one that parity forbids.", "The remaining notes are on the crystal's structure and ground state.", "The gap of a halide in r²SCAN is typically 25 to 35% too narrow, by our tests."], "caution": "Some of these results are doubtful; see the notes after them.", "structure": {"cell": {"a": 7.186, "c": 4.987}, "sites": [["Hg", "3e", 0.5, 0, 0], ["Sn", "1b", 0, 0, 0.5], ["S", "2d", "1/3", "2/3", 0.2358], ["F", "6i", 0.1315, 0.8685, 0.7237]], "relaxed_in": "r²SCAN", "starting_structure": "a guess, made by putting other elements into another crystal's structure, and relaxing or resizing it with learned potentials"}, "values": {"refractive_index_at_long_wavelengths": 1.91, "electronic_permittivity": 3.65, "refractive_index_at_589_nm": 1.96, "refractive_index_at_589_nm_by_polarisation": {"across c": 2.01, "along c": 1.86}, "birefringence_at_long_wavelengths": 0.131, "birefringence_at_589_nm": 0.145, "abbe_number": 26, "onset_of_direct_absorption_at_1_per_μm_eV": 5.06, "onset_above_band_gap_eV": 0.53, "onset_of_direct_absorption_at_10_per_μm_eV": 5.31, "direct_absorption_at_589_nm_per_μm": 0, "efficiency_of_an_ideal_solar_cell_0.5_μm_thick_by_direct_absorption_percent": 0.0}, "ground_state": {"method": "r²SCAN", "program": "dft", "energy_above_hull_meV_per_atom": 0, "magnetic_order": "none"}, "notes_on_the_results": {"notes": ["Every transition is moved up by 0.94 eV, which makes the least direct gap 4.89 eV, as in HSE06. The band gap in HSE06 is 4.53 eV, and without phonons nothing is absorbed between the two.", "The transition across r²SCAN's least direct gap, at Γ, is forbidden or nearly so: its Kane energy 2|p|²/m is under 0.01 eV. The first transition at that point whose mean Kane energy is 1 eV or more lies 0.38 eV higher.", "The polarisations' onsets lie close together: their spread, from where one reaches 1 per μm to where all do, is 0.05 eV.", "Up to 12 eV, the mean ε₂, smoothed by 0.1 eV, has 5 peaks, of which the lowest in energy and the most prominent are 7.9 at 6.1 eV, 8.6 at 6.5 eV, 3.9 at 8.2 eV and 2.5 at 10.8 eV.", "Spin–orbit coupling, which is left out, narrows the least direct gap by 0.12 eV, and may move the onsets by as much.", "The onsets share the error of HSE06's gap. In our tests on crystals other than halides to which it gave 4 to 6 eV, HSE06 missed 14 measured band gaps by 0.4 eV on average, nearly always too narrow, and 28 edges of absorption by as much, either way.", "The remaining notes are on the crystal's structure and ground state.", "Learned potentials relaxed some other structures of this formula and put them higher, and DFT didn't calculate them, so one may still be lower."]}, "run_times": {"this_property": ["HSE06 single point with band energies (12 atoms, 36 k-points, bands at 2 k-points): 25 s on 16 vCPUs (Intel Xeon).", "r²SCAN single point with independent-particle optics (12 atoms, 96 k-points, 109 bands, k·p interpolation between the k-points): 65 s on 4 vCPUs (Intel Xeon).", "r²SCAN single point with independent-particle optics (12 atoms, 96 k-points, 1 k-point for the optics, 24 empty bands): 20 s on 4 vCPUs (Intel Xeon).", "Together these used 12 vCPU-minutes."]}}